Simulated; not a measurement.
{"material": "amorphous La₀.₉Ti₀.₁O₁.₅₅ on 4H-SiC", "family": "amorphous insulators on GaN and silicon carbide", "design": {"channel": "4H-SiC", "host": "La", "guest": "Ti", "share": 0.1, "nitrogen": 0}, "what": "one periodic stack of amorphous La₀.₉Ti₀.₁O₁.₅₅ and 4H-SiC(0001), with two interfaces", "formula": "La30Ti3C120H24O63Si120", "method": "Quenched from the melt with the learned potential PET-MAD, and partly relaxed in r²SCAN with the channel's inner planes held. The barriers use this stack's line-up, HSE06 edges for the channel, and dielectric-dependent PBE0 edges for the vibrating glass. The channel is two mirrored halves, whose backs are capped with hydrogen and face each other across a gap.", "check_against_measurements": {"summary": "Barriers for holes were compared with 18 photoemission values from three groups, mostly of simple oxides on GaN. A change of insulator within one group's values was 0.63 eV off, against 1.03 eV for predicting no change, but among the metal oxides alone it was hardly better than predicting no change. Barriers for electrons failed the same check (1.6 eV off, no better than no change), and oxynitrides, the interface's own dipole and the other properties are unchecked.", "properties": {"barrier for holes": {"bar": "missed, with an error in a change of 0.63 eV, where 0.5 was allowed and predicting no change gives 1.03", "least_change_taken_as_resolved": "0.65 eV"}}, "failed": {"barrier for electrons": "an error in a change of 1.63 eV, against a bar of 0.50 and 1.60 for predicting no change"}}, "known_limit": "Against 12 measured cases on GaN and SiC, ten of this method's conduction edges were within about 0.8 eV, as often high as low. MgO's was about 3 eV too low, and that of an oxide of Al and Ti 1.5 eV too high. So a change in the barrier for electrons between insulators was no better than predicting none.", "caveats": ["By our own rule, a cell is partly crystallised if its cations' strongest Bragg peak is over half a perfect crystal's. Glassy ones have 0.15 to 0.4 of it, and some lie between.", "The hybrid's gaps of these glasses can miss those of real films by about 2 eV either way. Silica's is 9.9 eV against a measured 8.9 (Afanas'ev and Stesmans, 2000), and MgO's barriers on GaN are 2.3 eV for holes and 0.1 for electrons, against a measured 1.2 and 2.8 (Supardan and colleagues, 2019)."], "quench_ps": 13.8, "partly_crystallised": false, "strongest_bragg_peak_of_the_cations": 0.426, "barriers_ev": {"electrons": -0.379, "holes": 2.357}, "r2scan_gap_at_one_k_point_ev": 1.783, "largest_force_left_ev_angstrom": 0.435, "structure_from_learned_potential": {"lattice_angstrom": [[9.228, 5.328, 0.0], [-9.228, 5.328, 0.0], [0.0, 0.0, 46.114]], "sites_fractional": [["Si", 0.9968, 0.5006, 0.5952], ["Si", 0.168, 0.8328, 0.5969], ["Si", 0.0028, 0.0017, 0.5934], ["Si", 0.1635, 0.3362, 0.5941], ["Si", 0.3316, 0.6647, 0.5954], ["Si", 0.3343, 0.1654, 0.5945], ["Si", 0.4964, 0.4937, 0.5948], ["Si", 0.6678, 0.8347, 0.5917], ["Si", 0.5023, 0.9972, 0.594], ["Si", 0.6633, 0.3296, 0.5947], ["Si", 0.8323, 0.6639, 0.5955], ["Si", 0.8336, 0.1737, 0.5922], ["C", 0.1661, 0.667, 0.5817], ["C", 0.3334, 0.9978, 0.5814], ["C", 0.1675, 0.1683, 0.581], ["C", 0.3331, 0.4998, 0.5809], ["C", 0.4989, 0.8299, 0.5803], ["C", 0.4986, 0.3311, 0.5804], ["C", 0.6653, 0.6645, 0.5814], ["C", 0.8359, 0.0037, 0.5804], ["C", 0.6651, 0.1656, 0.5799], ["C", 0.8304, 0.4983, 0.5809], ["C", 0.0006, 0.8328, 0.5819], ["C", 0.9993, 0.3368, 0.5799], ["Si", 0.1665, 0.667, 0.5404], ["Si", 0.333, 0.9993, 0.5402], ["Si", 0.167, 0.167, 0.5398], ["Si", 0.3334, 0.5002, 0.5399], ["Si", 0.4991, 0.8323, 0.5395], ["Si", 0.4997, 0.3329, 0.5397], ["Si", 0.6662, 0.6656, 0.5399], ["Si", 0.8341, 0.0009, 0.5392], ["Si", 0.6662, 0.1668, 0.5393], ["Si", 0.8328, 0.4997, 0.5401], ["Si", 0.0005, 0.833, 0.5402], ["Si", 1.0, 0.3345, 0.5394], ["C", 0.1667, 0.5, 0.5261], ["C", 0.3333, 0.8333, 0.5261], ["C", 0.1667, 1.0, 0.5261], ["C", 0.3333, 0.3333, 0.5261], ["C", 0.5, 0.6667, 0.5261], ["C", 0.5, 0.1667, 0.5261], ["C", 0.6667, 0.5, 0.5261], ["C", 0.8333, 0.8333, 0.5261], ["C", 0.6667, 1.0, 0.5261], ["C", 0.8333, 0.3333, 0.5261], ["C", 0.0, 0.6667, 0.5261], ["C", 0.0, 0.1667, 0.5261], ["Si", 0.1667, 0.5, 0.4851], ["Si", 0.3333, 0.8333, 0.4851], ["Si", 0.1667, 1.0, 0.4851], ["Si", 0.3333, 0.3333, 0.4851], ["Si", 0.5, 0.6667, 0.4851], ["Si", 0.5, 0.1667, 0.4851], ["Si", 0.6667, 0.5, 0.4851], ["Si", 0.8333, 0.8333, 0.4851], ["Si", 0.6667, 1.0, 0.4851], ["Si", 0.8333, 0.3333, 0.4851], ["Si", 0.0, 0.6667, 0.4851], ["Si", 0.0, 0.1667, 0.4851], ["C", 0.1667, 0.6667, 0.4714], ["C", 0.3333, 0.0, 0.4714], ["C", 0.1667, 0.1667, 0.4714], ["C", 0.3333, 0.5, 0.4714], ["C", 0.5, 0.8333, 0.4714], ["C", 0.5, 0.3333, 0.4714], ["C", 0.6667, 0.6667, 0.4714], ["C", 0.8333, 0.0, 0.4714], ["C", 0.6667, 0.1667, 0.4714], ["C", 0.8333, 0.5, 0.4714], ["C", 0.0, 0.8333, 0.4714], ["C", 0.0, 0.3333, 0.4714], ["Si", 0.1667, 0.6667, 0.4305], ["Si", 0.3333, 0.0, 0.4305], ["Si", 0.1667, 0.1667, 0.4305], ["Si", 0.3333, 0.5, 0.4305], ["Si", 0.5, 0.8333, 0.4305], ["Si", 0.5, 0.3333, 0.4305], ["Si", 0.6667, 0.6667, 0.4305], ["Si", 0.8333, 0.0, 0.4305], ["Si", 0.6667, 0.1667, 0.4305], ["Si", 0.8333, 0.5, 0.4305], ["Si", 0.0, 0.8333, 0.4305], ["Si", 0.0, 0.3333, 0.4305], ["C", 1.0, 0.5, 0.4169], ["C", 0.1667, 0.8333, 0.4169], ["C", 0.0, 0.0, 0.4169], ["C", 0.1667, 0.3333, 0.4169], ["C", 0.3333, 0.6667, 0.4169], ["C", 0.3333, 0.1667, 0.4169], ["C", 0.5, 0.5, 0.4169], ["C", 0.6667, 0.8333, 0.4169], ["C", 0.5, 1.0, 0.4169], ["C", 0.6667, 0.3333, 0.4169], ["C", 0.8333, 0.6667, 0.4169], ["C", 0.8333, 0.1667, 0.4169], ["Si", 1.0, 0.5, 0.3759], ["Si", 0.1667, 0.8333, 0.3759], ["Si", 0.0, 0.0, 0.3759], ["Si", 0.1667, 0.3333, 0.3759], ["Si", 0.3333, 0.6667, 0.3759], ["Si", 0.3333, 0.1667, 0.3759], ["Si", 0.5, 0.5, 0.3759], ["Si", 0.6667, 0.8333, 0.3759], ["Si", 0.5, 1.0, 0.3759], ["Si", 0.6667, 0.3333, 0.3759], ["Si", 0.8333, 0.6667, 0.3759], ["Si", 0.8333, 0.1667, 0.3759], ["C", 0.1667, 0.6667, 0.3622], ["C", 0.3333, 0.0, 0.3622], ["C", 0.1667, 0.1667, 0.3622], ["C", 0.3333, 0.5, 0.3622], ["C", 0.5, 0.8333, 0.3622], ["C", 0.5, 0.3333, 0.3622], ["C", 0.6667, 0.6667, 0.3622], ["C", 0.8333, 0.0, 0.3622], ["C", 0.6667, 0.1667, 0.3622], ["C", 0.8333, 0.5, 0.3622], ["C", 0.0, 0.8333, 0.3622], ["C", 0.0, 0.3333, 0.3622], ["H", 0.1667, 0.6667, 0.339], ["H", 0.3333, 0.0, 0.339], ["H", 0.1667, 0.1667, 0.339], ["H", 0.3333, 0.5, 0.339], ["H", 0.5, 0.8333, 0.339], ["H", 0.5, 0.3333, 0.339], ["H", 0.6667, 0.6667, 0.339], ["H", 0.8333, 0.0, 0.339], ["H", 0.6667, 0.1667, 0.339], ["H", 0.8333, 0.5, 0.339], ["H", 0.0, 0.8333, 0.339], ["H", 0.0, 0.3333, 0.339], ["Si", 0.0041, 0.5125, 0.0007], ["Si", 0.1714, 0.8392, 0.9992], ["Si", 0.9963, 0.9955, 0.9985], ["Si", 0.1662, 0.3402, 0.9979], ["Si", 0.3317, 0.673, 0.0007], ["Si", 0.3366, 0.1702, 0.9978], ["Si", 0.4953, 0.5036, 0.0004], ["Si", 0.6623, 0.8298, 0.9995], ["Si", 0.5064, 0.002, 0.9996], ["Si", 0.6762, 0.3323, 0.0004], ["Si", 0.8215, 0.6587, 0.0008], ["Si", 0.8384, 0.1705, 0.0012], ["C", 0.1683, 0.6743, 0.0146], ["C", 0.338, 0.0051, 0.0125], ["C", 0.1662, 0.1683, 0.011], ["C", 0.3299, 0.5025, 0.0136], ["C", 0.5009, 0.8354, 0.014], ["C", 0.5041, 0.3363, 0.0117], ["C", 0.6621, 0.6664, 0.0145], ["C", 0.8327, 0.9987, 0.0129], ["C", 0.6697, 0.166, 0.0144], ["C", 0.8337, 0.5009, 0.0146], ["C", 0.9972, 0.8298, 0.0122], ["C", 0.0026, 0.3408, 0.0133], ["Si", 0.1669, 0.6682, 0.055], ["Si", 0.3342, 0.0009, 0.0541], ["Si", 0.1666, 0.167, 0.0535], ["Si", 0.3323, 0.5002, 0.0545], ["Si", 0.5003, 0.8338, 0.0547], ["Si", 0.5006, 0.3336, 0.0539], ["Si", 0.6657, 0.6667, 0.055], ["Si", 0.8332, 0.9994, 0.0543], ["Si", 0.6669, 0.1663, 0.055], ["Si", 0.8334, 0.5001, 0.0551], ["Si", 0.9996, 0.8326, 0.054], ["Si", 0.001, 0.335, 0.0544], ["C", 0.1667, 0.5, 0.0681], ["C", 0.3333, 0.8333, 0.0681], ["C", 0.1667, 1.0, 0.0681], ["C", 0.3333, 0.3333, 0.0681], ["C", 0.5, 0.6667, 0.0681], ["C", 0.5, 0.1667, 0.0681], ["C", 0.6667, 0.5, 0.0681], ["C", 0.8333, 0.8333, 0.0681], ["C", 0.6667, 1.0, 0.0681], ["C", 0.8333, 0.3333, 0.0681], ["C", 0.0, 0.6667, 0.0681], ["C", 0.0, 0.1667, 0.0681], ["Si", 0.1667, 0.5, 0.1092], ["Si", 0.3333, 0.8333, 0.1092], ["Si", 0.1667, 1.0, 0.1092], ["Si", 0.3333, 0.3333, 0.1092], ["Si", 0.5, 0.6667, 0.1092], ["Si", 0.5, 0.1667, 0.1092], ["Si", 0.6667, 0.5, 0.1092], ["Si", 0.8333, 0.8333, 0.1092], ["Si", 0.6667, 1.0, 0.1092], ["Si", 0.8333, 0.3333, 0.1092], ["Si", 0.0, 0.6667, 0.1092], ["Si", 0.0, 0.1667, 0.1092], ["C", 0.1667, 0.6667, 0.1229], ["C", 0.3333, 0.0, 0.1229], ["C", 0.1667, 0.1667, 0.1229], ["C", 0.3333, 0.5, 0.1229], ["C", 0.5, 0.8333, 0.1229], ["C", 0.5, 0.3333, 0.1229], ["C", 0.6667, 0.6667, 0.1229], ["C", 0.8333, 0.0, 0.1229], ["C", 0.6667, 0.1667, 0.1229], ["C", 0.8333, 0.5, 0.1229], ["C", 0.0, 0.8333, 0.1229], ["C", 0.0, 0.3333, 0.1229], ["Si", 0.1667, 0.6667, 0.1638], ["Si", 0.3333, 0.0, 0.1638], ["Si", 0.1667, 0.1667, 0.1638], ["Si", 0.3333, 0.5, 0.1638], ["Si", 0.5, 0.8333, 0.1638], ["Si", 0.5, 0.3333, 0.1638], ["Si", 0.6667, 0.6667, 0.1638], ["Si", 0.8333, 0.0, 0.1638], ["Si", 0.6667, 0.1667, 0.1638], ["Si", 0.8333, 0.5, 0.1638], ["Si", 0.0, 0.8333, 0.1638], ["Si", 0.0, 0.3333, 0.1638], ["C", 1.0, 0.5, 0.1773], ["C", 0.1667, 0.8333, 0.1773], ["C", 0.0, 0.0, 0.1773], ["C", 0.1667, 0.3333, 0.1773], ["C", 0.3333, 0.6667, 0.1773], ["C", 0.3333, 0.1667, 0.1773], ["C", 0.5, 0.5, 0.1773], ["C", 0.6667, 0.8333, 0.1773], ["C", 0.5, 1.0, 0.1773], ["C", 0.6667, 0.3333, 0.1773], ["C", 0.8333, 0.6667, 0.1773], ["C", 0.8333, 0.1667, 0.1773], ["Si", 1.0, 0.5, 0.2184], ["Si", 0.1667, 0.8333, 0.2184], ["Si", 0.0, 0.0, 0.2184], ["Si", 0.1667, 0.3333, 0.2184], ["Si", 0.3333, 0.6667, 0.2184], ["Si", 0.3333, 0.1667, 0.2184], ["Si", 0.5, 0.5, 0.2184], ["Si", 0.6667, 0.8333, 0.2184], ["Si", 0.5, 1.0, 0.2184], ["Si", 0.6667, 0.3333, 0.2184], ["Si", 0.8333, 0.6667, 0.2184], ["Si", 0.8333, 0.1667, 0.2184], ["C", 0.1667, 0.6667, 0.2321], ["C", 0.3333, 0.0, 0.2321], ["C", 0.1667, 0.1667, 0.2321], ["C", 0.3333, 0.5, 0.2321], ["C", 0.5, 0.8333, 0.2321], ["C", 0.5, 0.3333, 0.2321], ["C", 0.6667, 0.6667, 0.2321], ["C", 0.8333, 0.0, 0.2321], ["C", 0.6667, 0.1667, 0.2321], ["C", 0.8333, 0.5, 0.2321], ["C", 0.0, 0.8333, 0.2321], ["C", 0.0, 0.3333, 0.2321], ["H", 0.1667, 0.6667, 0.2553], ["H", 0.3333, 0.0, 0.2553], ["H", 0.1667, 0.1667, 0.2553], ["H", 0.3333, 0.5, 0.2553], ["H", 0.5, 0.8333, 0.2553], ["H", 0.5, 0.3333, 0.2553], ["H", 0.6667, 0.6667, 0.2553], ["H", 0.8333, 0.0, 0.2553], ["H", 0.6667, 0.1667, 0.2553], ["H", 0.8333, 0.5, 0.2553], ["H", 0.0, 0.8333, 0.2553], ["H", 0.0, 0.3333, 0.2553], ["O", 0.7937, 0.8788, 0.7807], ["O", 0.9697, 0.1975, 0.8032], ["O", 0.8312, 0.6615, 0.6308], ["La", 0.9312, 0.1835, 0.8549], ["O", 0.8782, 0.6709, 0.794], ["O", 0.3274, 0.1007, 0.8222], ["O", 0.5847, 0.8278, 0.8974], ["La", 0.9861, 0.8248, 0.6677], ["O", 0.3312, 0.1614, 0.6299], ["O", 0.1629, 0.3489, 0.962], ["O", 0.9738, 0.8987, 0.9002], ["O", 0.6001, 0.1264, 0.8982], ["Ti", 0.2995, 0.9511, 0.7966], ["La", 0.1392, 0.5824, 0.6677], ["O", 0.6924, 0.0124, 0.7359], ["O", 0.938, 0.1814, 0.9068], ["O", 0.9321, 0.8847, 0.8383], ["O", 0.5242, 0.0071, 0.9639], ["O", 0.5437, 0.5388, 0.9022], ["O", 0.182, 0.8549, 0.9633], ["O", 0.5108, 0.9882, 0.6288], ["O", 0.6667, 0.536, 0.748], ["O", 0.8353, 0.1763, 0.6286], ["O", 0.473, 0.7074, 0.7049], ["La", 0.9727, 0.7439, 0.9361], ["La", 0.8248, 0.2337, 0.7067], ["O", 0.6488, 0.8157, 0.964], ["O", 0.2605, 0.5184, 0.8846], ["O", 0.9919, 0.5006, 0.6303], ["O", 0.3253, 0.6862, 0.966], ["O", 0.009, 0.5406, 0.9655], ["La", 0.1836, 0.9835, 0.7329], ["La", 0.3547, 0.4753, 0.7292], ["O", 0.7915, 0.3176, 0.7523], ["O", 0.6314, 0.5052, 0.8463], ["O", 0.6533, 0.3171, 0.6296], ["La", 0.4223, 0.845, 0.7382], ["La", 0.2009, 0.2266, 0.799], ["Ti", 0.9319, 0.8553, 0.7995], ["La", 0.7151, 0.9998, 0.9327], ["O", 0.7417, 0.7087, 0.6825], ["Ti", 0.8367, 0.0236, 0.6436], ["O", 0.9554, 0.808, 0.7254], ["O", 0.6049, 0.7867, 0.838], ["La", 0.7253, 0.8001, 0.7284], ["O", 0.8506, 0.1778, 0.9658], ["O", 0.1194, 0.9723, 0.7853], ["O", 0.1542, 0.3428, 0.6289], ["La", 0.5165, 0.9277, 0.8589], ["O", 0.3123, 0.2482, 0.7509], ["O", 0.9873, 0.9788, 0.9626], ["O", 0.2102, 0.8091, 0.7634], ["O", 0.4919, 0.4814, 0.6304], ["La", 0.4125, 0.6281, 0.9294], ["O", 0.478, 0.6787, 0.7617], ["La", 0.9188, 0.5923, 0.7484], ["O", 0.9445, 0.4123, 0.8589], ["O", 0.4816, 0.5071, 0.965], ["La", 0.3743, 0.0102, 0.929], ["O", 0.9078, 0.5015, 0.6966], ["O", 0.6846, 0.8552, 0.628], ["O", 0.8451, 0.0332, 0.6814], ["O", 0.1819, 0.0487, 0.6853], ["O", 0.3579, 0.4538, 0.8162], ["La", 0.5527, 0.2888, 0.7426], ["La", 0.1627, 0.6188, 0.8585], ["La", 0.1624, 0.9882, 0.8642], ["O", 0.8086, 0.4947, 0.9073], ["La", 0.7046, 0.3445, 0.8646], ["La", 0.3971, 0.0312, 0.6632], ["La", 0.3782, 0.3967, 0.865], ["La", 0.9122, 0.3678, 0.933], ["O", 0.1602, 0.4091, 0.6965], ["O", 0.2671, 0.8409, 0.699], ["O", 0.2985, 0.8282, 0.8246], ["La", 0.1241, 0.1624, 0.9311], ["O", 0.32, 0.1758, 0.899], ["O", 0.2478, 0.8299, 0.8884], ["O", 0.7017, 0.3277, 0.9652], ["O", 0.3447, 0.1759, 0.9616], ["O", 0.7878, 0.6318, 0.9657], ["La", 0.5848, 0.6254, 0.8006], ["La", 0.5793, 0.4048, 0.9374], ["O", 0.4614, 0.4153, 0.6924], ["O", 0.9944, 0.0065, 0.6304], ["La", 0.69, 0.4594, 0.6673], ["O", 0.6937, 0.1333, 0.8356], ["La", 0.7289, 0.7321, 0.8735], ["O", 0.1506, 0.198, 0.8515], ["O", 0.4658, 0.051, 0.7731], ["La", 0.5274, 0.6727, 0.6598], ["O", 0.6001, 0.212, 0.698], ["La", 0.7457, 0.1032, 0.7842], ["O", 0.1679, 0.835, 0.6328], ["O", 0.3331, 0.6632, 0.631], ["La", 0.2473, 0.2719, 0.6636]]}, "structure_after_r2scan": {"lattice_angstrom": [[9.228, 5.328, 0.0], [-9.228, 5.328, 0.0], [0.0, 0.0, 46.114]], "sites_fractional": [["Si", 0.9953, 0.4999, 0.5951], ["Si", 0.1683, 0.8316, 0.5968], ["Si", 0.0021, 0.9995, 0.5934], ["Si", 0.164, 0.3379, 0.5946], ["Si", 0.3321, 0.664, 0.5953], ["Si", 0.3347, 0.1644, 0.5943], ["Si", 0.4963, 0.4924, 0.5941], ["Si", 0.6645, 0.8302, 0.5917], ["Si", 0.5028, 0.996, 0.594], ["Si", 0.6624, 0.3278, 0.5944], ["Si", 0.8298, 0.6615, 0.595], ["Si", 0.8331, 0.1718, 0.5929], ["C", 0.1656, 0.6656, 0.5819], ["C", 0.3337, 0.997, 0.5814], ["C", 0.1668, 0.1682, 0.5817], ["C", 0.3326, 0.4988, 0.5807], ["C", 0.4981, 0.8289, 0.5801], ["C", 0.4984, 0.3296, 0.5801], ["C", 0.6645, 0.663, 0.5808], ["C", 0.8342, 0.001, 0.5809], ["C", 0.6658, 0.1646, 0.58], ["C", 0.8294, 0.4969, 0.5808], ["C", 1.0, 0.8313, 0.582], ["C", 0.9986, 0.3354, 0.5804], ["Si", 0.1665, 0.6667, 0.5404], ["Si", 0.3332, 0.999, 0.5402], ["Si", 0.167, 0.1673, 0.54], ["Si", 0.333, 0.4998, 0.5399], ["Si", 0.4989, 0.8319, 0.5394], ["Si", 0.4997, 0.3326, 0.5396], ["Si", 0.6659, 0.6653, 0.5397], ["Si", 0.8337, 0.0005, 0.5394], ["Si", 0.6665, 0.1666, 0.5395], ["Si", 0.8325, 0.4993, 0.54], ["Si", 0.0004, 0.8327, 0.5403], ["Si", 0.9998, 0.3342, 0.5396], ["C", 0.1667, 0.5, 0.5261], ["C", 0.3333, 0.8333, 0.5261], ["C", 0.1667, 1.0, 0.5261], ["C", 0.3333, 0.3333, 0.5261], ["C", 0.5, 0.6667, 0.5261], ["C", 0.5, 0.1667, 0.5261], ["C", 0.6667, 0.5, 0.5261], ["C", 0.8333, 0.8333, 0.5261], ["C", 0.6667, 1.0, 0.5261], ["C", 0.8333, 0.3333, 0.5261], ["C", 0.0, 0.6667, 0.5261], ["C", 0.0, 0.1667, 0.5261], ["Si", 0.1667, 0.5, 0.4851], ["Si", 0.3333, 0.8333, 0.4851], ["Si", 0.1667, 1.0, 0.4851], ["Si", 0.3333, 0.3333, 0.4851], ["Si", 0.5, 0.6667, 0.4851], ["Si", 0.5, 0.1667, 0.4851], ["Si", 0.6667, 0.5, 0.4851], ["Si", 0.8333, 0.8333, 0.4851], ["Si", 0.6667, 1.0, 0.4851], ["Si", 0.8333, 0.3333, 0.4851], ["Si", 0.0, 0.6667, 0.4851], ["Si", 0.0, 0.1667, 0.4851], ["C", 0.1667, 0.6667, 0.4714], ["C", 0.3333, 0.0, 0.4714], ["C", 0.1667, 0.1667, 0.4714], ["C", 0.3333, 0.5, 0.4714], ["C", 0.5, 0.8333, 0.4714], ["C", 0.5, 0.3333, 0.4714], ["C", 0.6667, 0.6667, 0.4714], ["C", 0.8333, 0.0, 0.4714], ["C", 0.6667, 0.1667, 0.4714], ["C", 0.8333, 0.5, 0.4714], ["C", 0.0, 0.8333, 0.4714], ["C", 0.0, 0.3333, 0.4714], ["Si", 0.1667, 0.6667, 0.4305], ["Si", 0.3333, 0.0, 0.4305], ["Si", 0.1667, 0.1667, 0.4305], ["Si", 0.3333, 0.5, 0.4305], ["Si", 0.5, 0.8333, 0.4305], ["Si", 0.5, 0.3333, 0.4305], ["Si", 0.6667, 0.6667, 0.4305], ["Si", 0.8333, 0.0, 0.4305], ["Si", 0.6667, 0.1667, 0.4305], ["Si", 0.8333, 0.5, 0.4305], ["Si", 0.0, 0.8333, 0.4305], ["Si", 0.0, 0.3333, 0.4305], ["C", 1.0, 0.5, 0.4169], ["C", 0.1667, 0.8333, 0.4169], ["C", 0.0, 0.0, 0.4169], ["C", 0.1667, 0.3333, 0.4169], ["C", 0.3333, 0.6667, 0.4169], ["C", 0.3333, 0.1667, 0.4169], ["C", 0.5, 0.5, 0.4169], ["C", 0.6667, 0.8333, 0.4169], ["C", 0.5, 1.0, 0.4169], ["C", 0.6667, 0.3333, 0.4169], ["C", 0.8333, 0.6667, 0.4169], ["C", 0.8333, 0.1667, 0.4169], ["Si", 1.0, 0.5, 0.3759], ["Si", 0.1667, 0.8333, 0.3759], ["Si", 0.0, 0.0, 0.3759], ["Si", 0.1667, 0.3333, 0.3759], ["Si", 0.3333, 0.6667, 0.3759], ["Si", 0.3333, 0.1667, 0.3759], ["Si", 0.5, 0.5, 0.3759], ["Si", 0.6667, 0.8333, 0.3759], ["Si", 0.5, 1.0, 0.3759], ["Si", 0.6667, 0.3333, 0.3759], ["Si", 0.8333, 0.6667, 0.3759], ["Si", 0.8333, 0.1667, 0.3759], ["C", 0.1667, 0.6667, 0.3622], ["C", 0.3333, 0.0, 0.3622], ["C", 0.1667, 0.1667, 0.3622], ["C", 0.3333, 0.5, 0.3622], ["C", 0.5, 0.8333, 0.3622], ["C", 0.5, 0.3333, 0.3622], ["C", 0.6667, 0.6667, 0.3622], ["C", 0.8333, 0.0, 0.3622], ["C", 0.6667, 0.1667, 0.3622], ["C", 0.8333, 0.5, 0.3622], ["C", 0.0, 0.8333, 0.3622], ["C", 0.0, 0.3333, 0.3622], ["H", 0.1667, 0.6667, 0.339], ["H", 0.3333, 0.0, 0.339], ["H", 0.1667, 0.1667, 0.339], ["H", 0.3333, 0.5, 0.339], ["H", 0.5, 0.8333, 0.339], ["H", 0.5, 0.3333, 0.339], ["H", 0.6667, 0.6667, 0.339], ["H", 0.8333, 0.0, 0.339], ["H", 0.6667, 0.1667, 0.339], ["H", 0.8333, 0.5, 0.339], ["H", 0.0, 0.8333, 0.339], ["H", 0.0, 0.3333, 0.339], ["Si", 0.0045, 0.5117, 0.0013], ["Si", 0.1714, 0.8378, 0.0], ["Si", 0.9964, 0.9951, 0.9987], ["Si", 0.1661, 0.3381, 0.998], ["Si", 0.3324, 0.6703, 0.0001], ["Si", 0.3379, 0.1684, 0.9987], ["Si", 0.4975, 0.5004, 0.0001], ["Si", 0.6627, 0.8289, 0.9996], ["Si", 0.5077, 0.0004, 0.0002], ["Si", 0.6768, 0.3327, 0.0005], ["Si", 0.8246, 0.6597, 0.0], ["Si", 0.8371, 0.1692, 0.0016], ["C", 0.1703, 0.6729, 0.0146], ["C", 0.3388, 0.0034, 0.013], ["C", 0.1669, 0.1672, 0.0112], ["C", 0.3318, 0.5009, 0.0131], ["C", 0.5006, 0.833, 0.0141], ["C", 0.5048, 0.3348, 0.0122], ["C", 0.6636, 0.6654, 0.014], ["C", 0.8326, 0.9981, 0.013], ["C", 0.6698, 0.1662, 0.0146], ["C", 0.8345, 0.5011, 0.0147], ["C", 0.9983, 0.8303, 0.0125], ["C", 0.0027, 0.3394, 0.0134], ["Si", 0.1674, 0.668, 0.0549], ["Si", 0.3345, 0.0006, 0.0542], ["Si", 0.1666, 0.1668, 0.0535], ["Si", 0.3327, 0.5, 0.0542], ["Si", 0.5, 0.8331, 0.0546], ["Si", 0.501, 0.3335, 0.0541], ["Si", 0.6659, 0.6664, 0.0546], ["Si", 0.8329, 0.999, 0.0543], ["Si", 0.6669, 0.1664, 0.055], ["Si", 0.8334, 0.5001, 0.055], ["Si", 0.9994, 0.8323, 0.054], ["Si", 0.001, 0.3349, 0.0545], ["C", 0.1667, 0.5, 0.0681], ["C", 0.3333, 0.8333, 0.0681], ["C", 0.1667, 1.0, 0.0681], ["C", 0.3333, 0.3333, 0.0681], ["C", 0.5, 0.6667, 0.0681], ["C", 0.5, 0.1667, 0.0681], ["C", 0.6667, 0.5, 0.0681], ["C", 0.8333, 0.8333, 0.0681], ["C", 0.6667, 1.0, 0.0681], ["C", 0.8333, 0.3333, 0.0681], ["C", 0.0, 0.6667, 0.0681], ["C", 0.0, 0.1667, 0.0681], ["Si", 0.1667, 0.5, 0.1092], ["Si", 0.3333, 0.8333, 0.1092], ["Si", 0.1667, 1.0, 0.1092], ["Si", 0.3333, 0.3333, 0.1092], ["Si", 0.5, 0.6667, 0.1092], ["Si", 0.5, 0.1667, 0.1092], ["Si", 0.6667, 0.5, 0.1092], ["Si", 0.8333, 0.8333, 0.1092], ["Si", 0.6667, 1.0, 0.1092], ["Si", 0.8333, 0.3333, 0.1092], ["Si", 0.0, 0.6667, 0.1092], ["Si", 0.0, 0.1667, 0.1092], ["C", 0.1667, 0.6667, 0.1229], ["C", 0.3333, 0.0, 0.1229], ["C", 0.1667, 0.1667, 0.1229], ["C", 0.3333, 0.5, 0.1229], ["C", 0.5, 0.8333, 0.1229], ["C", 0.5, 0.3333, 0.1229], ["C", 0.6667, 0.6667, 0.1229], ["C", 0.8333, 0.0, 0.1229], ["C", 0.6667, 0.1667, 0.1229], ["C", 0.8333, 0.5, 0.1229], ["C", 0.0, 0.8333, 0.1229], ["C", 0.0, 0.3333, 0.1229], ["Si", 0.1667, 0.6667, 0.1638], ["Si", 0.3333, 0.0, 0.1638], ["Si", 0.1667, 0.1667, 0.1638], ["Si", 0.3333, 0.5, 0.1638], ["Si", 0.5, 0.8333, 0.1638], ["Si", 0.5, 0.3333, 0.1638], ["Si", 0.6667, 0.6667, 0.1638], ["Si", 0.8333, 0.0, 0.1638], ["Si", 0.6667, 0.1667, 0.1638], ["Si", 0.8333, 0.5, 0.1638], ["Si", 0.0, 0.8333, 0.1638], ["Si", 0.0, 0.3333, 0.1638], ["C", 1.0, 0.5, 0.1773], ["C", 0.1667, 0.8333, 0.1773], ["C", 0.0, 0.0, 0.1773], ["C", 0.1667, 0.3333, 0.1773], ["C", 0.3333, 0.6667, 0.1773], ["C", 0.3333, 0.1667, 0.1773], ["C", 0.5, 0.5, 0.1773], ["C", 0.6667, 0.8333, 0.1773], ["C", 0.5, 1.0, 0.1773], ["C", 0.6667, 0.3333, 0.1773], ["C", 0.8333, 0.6667, 0.1773], ["C", 0.8333, 0.1667, 0.1773], ["Si", 1.0, 0.5, 0.2184], ["Si", 0.1667, 0.8333, 0.2184], ["Si", 0.0, 0.0, 0.2184], ["Si", 0.1667, 0.3333, 0.2184], ["Si", 0.3333, 0.6667, 0.2184], ["Si", 0.3333, 0.1667, 0.2184], ["Si", 0.5, 0.5, 0.2184], ["Si", 0.6667, 0.8333, 0.2184], ["Si", 0.5, 1.0, 0.2184], ["Si", 0.6667, 0.3333, 0.2184], ["Si", 0.8333, 0.6667, 0.2184], ["Si", 0.8333, 0.1667, 0.2184], ["C", 0.1667, 0.6667, 0.2321], ["C", 0.3333, 0.0, 0.2321], ["C", 0.1667, 0.1667, 0.2321], ["C", 0.3333, 0.5, 0.2321], ["C", 0.5, 0.8333, 0.2321], ["C", 0.5, 0.3333, 0.2321], ["C", 0.6667, 0.6667, 0.2321], ["C", 0.8333, 0.0, 0.2321], ["C", 0.6667, 0.1667, 0.2321], ["C", 0.8333, 0.5, 0.2321], ["C", 0.0, 0.8333, 0.2321], ["C", 0.0, 0.3333, 0.2321], ["H", 0.1667, 0.6667, 0.2553], ["H", 0.3333, 0.0, 0.2553], ["H", 0.1667, 0.1667, 0.2553], ["H", 0.3333, 0.5, 0.2553], ["H", 0.5, 0.8333, 0.2553], ["H", 0.5, 0.3333, 0.2553], ["H", 0.6667, 0.6667, 0.2553], ["H", 0.8333, 0.0, 0.2553], ["H", 0.6667, 0.1667, 0.2553], ["H", 0.8333, 0.5, 0.2553], ["H", 0.0, 0.8333, 0.2553], ["H", 0.0, 0.3333, 0.2553], ["O", 0.7955, 0.8549, 0.7813], ["O", 0.9807, 0.1552, 0.803], ["O", 0.8247, 0.6563, 0.6304], ["La", 0.9413, 0.1477, 0.8555], ["O", 0.8811, 0.6568, 0.7971], ["O", 0.3271, 0.071, 0.8214], ["O", 0.6408, 0.8276, 0.8951], ["La", 0.9834, 0.8059, 0.6657], ["O", 0.3326, 0.1588, 0.6297], ["O", 0.1586, 0.3431, 0.962], ["O", 0.9907, 0.9106, 0.9], ["O", 0.6044, 0.1022, 0.9002], ["Ti", 0.2951, 0.912, 0.7978], ["La", 0.1382, 0.5368, 0.6658], ["O", 0.6928, 0.9862, 0.7359], ["O", 0.9571, 0.1888, 0.9076], ["O", 0.954, 0.8873, 0.8392], ["O", 0.5291, 0.0024, 0.9647], ["O", 0.5532, 0.5311, 0.9021], ["O", 0.1825, 0.8537, 0.9642], ["O", 0.5156, 0.986, 0.6288], ["O", 0.6794, 0.4864, 0.7512], ["O", 0.8374, 0.1707, 0.6295], ["O", 0.3842, 0.6457, 0.6999], ["La", 0.9845, 0.7421, 0.9347], ["La", 0.8442, 0.2214, 0.7064], ["O", 0.6487, 0.8146, 0.964], ["O", 0.3149, 0.5907, 0.8798], ["O", 0.9865, 0.5, 0.6304], ["O", 0.3279, 0.678, 0.9649], ["O", 0.0119, 0.5418, 0.966], ["La", 0.1884, 0.9635, 0.7325], ["La", 0.3434, 0.4378, 0.7275], ["O", 0.8098, 0.2926, 0.7533], ["O", 0.6355, 0.4593, 0.8465], ["O", 0.6503, 0.3107, 0.6295], ["La", 0.4246, 0.8126, 0.7391], ["La", 0.2168, 0.2001, 0.7993], ["Ti", 0.9403, 0.8443, 0.8006], ["La", 0.7333, 0.0029, 0.9317], ["O", 0.7317, 0.6835, 0.6844], ["Ti", 0.829, 0.0094, 0.6429], ["O", 0.9583, 0.7806, 0.7261], ["O", 0.6007, 0.7141, 0.8389], ["La", 0.7433, 0.7922, 0.7282], ["O", 0.8475, 0.176, 0.9662], ["O", 0.1237, 0.9428, 0.7848], ["O", 0.1557, 0.3506, 0.6299], ["La", 0.5185, 0.8601, 0.8571], ["O", 0.3233, 0.2189, 0.7504], ["O", 0.9862, 0.9811, 0.9628], ["O", 0.212, 0.7724, 0.7653], ["O", 0.492, 0.4789, 0.6295], ["La", 0.4488, 0.6426, 0.931], ["O", 0.5121, 0.6482, 0.7538], ["La", 0.9263, 0.5662, 0.7492], ["O", 0.9458, 0.3718, 0.8562], ["O", 0.486, 0.4957, 0.9642], ["La", 0.3778, 0.9966, 0.9308], ["O", 0.9236, 0.4908, 0.6971], ["O", 0.6767, 0.841, 0.6282], ["O", 0.8378, 0.0076, 0.6808], ["O", 0.1687, 0.0239, 0.6849], ["O", 0.3799, 0.4315, 0.8097], ["La", 0.5608, 0.2446, 0.7442], ["La", 0.1268, 0.6089, 0.8645], ["La", 0.1911, 0.9953, 0.8663], ["O", 0.8478, 0.5052, 0.9023], ["La", 0.7057, 0.3005, 0.8639], ["La", 0.4082, 0.0361, 0.6626], ["La", 0.3995, 0.43, 0.8607], ["La", 0.9264, 0.3683, 0.9347], ["O", 0.1142, 0.3411, 0.6978], ["O", 0.3253, 0.8939, 0.7053], ["O", 0.2814, 0.7974, 0.8293], ["La", 0.1373, 0.1588, 0.9322], ["O", 0.3457, 0.1783, 0.902], ["O", 0.2093, 0.8122, 0.8961], ["O", 0.7017, 0.329, 0.9651], ["O", 0.3481, 0.1719, 0.9626], ["O", 0.7991, 0.6376, 0.9649], ["La", 0.6097, 0.5849, 0.7959], ["La", 0.5679, 0.379, 0.9353], ["O", 0.4446, 0.3973, 0.6892], ["O", 0.994, 0.0023, 0.6307], ["La", 0.6923, 0.444, 0.6682], ["O", 0.6974, 0.0768, 0.836], ["La", 0.7569, 0.7054, 0.8735], ["O", 0.181, 0.2091, 0.8526], ["O", 0.4703, 0.0081, 0.7771], ["La", 0.5203, 0.6524, 0.6604], ["O", 0.6178, 0.2154, 0.6972], ["La", 0.7588, 0.0783, 0.7845], ["O", 0.1698, 0.8351, 0.6328], ["O", 0.3356, 0.661, 0.6309], ["La", 0.2228, 0.2383, 0.6625]]}, "definitions": "The barrier for holes is the channel's valence edge less the insulator's, and that for electrons is the insulator's conduction edge less the channel's. By our own rule, the glass's valence edge passes over one filled level for every 20 anions, which in oxides usually puts it 0.2 to 0.7 eV under the highest, and with nitrogen can put it further. Its conduction edge passes over up to as many empty levels that are spread over fewer than ten atoms.", "run_times": ["r²SCAN and HSE06 on the channel's crystal (8 atoms): 8 s on 16 vCPUs (Intel Xeon).", "melt, quench and vibrations of the glass with PET-MAD, 6 runs (92 atoms): 1,781 to 1,910 s each on 4 vCPUs (AMD EPYC).", "r²SCAN relaxation of the glass in the DFT code, 6 runs (92 atoms): 167 to 620 s each on 16 vCPUs (AMD EPYC).", "levels of the glass in the DFT code, once with HSE06 and twice with dielectric-dependent PBE0, 6 runs (92 atoms): 241 to 458 s each on 16 vCPUs (AMD EPYC, Intel Xeon).", "melt and quench of the insulator on the channel with PET-MAD, 10 runs (264 atoms): 790 to 2,253 s each on 16 vCPUs (AMD EPYC, Intel Xeon).", "r²SCAN relaxation of the stack in the DFT code, 10 runs (360 atoms): 262 to 537 s each on 16 vCPUs (Intel Xeon)."]}